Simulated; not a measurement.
{"material": "amorphous Si₁₈Se₃₉S₂₈Te₁₅", "nominal_atomic_percent": {"S": 28.0, "Se": 39.0, "Si": 18.0, "Te": 15.0}, "how_its_cells_were_made": "A learned potential (a NEP) cooled 6 melts of about 100 atoms (starting temperature 1200 K) at 0.7 K/ps, under 0.3 GPa, and another, PET-MAD, annealed them. VASP, in r²SCAN+rVV10 without spin, then relaxed each glass's atoms and volume at 0 K. The melts were cooled under a load, which was chosen to bring six trial glasses near their measured densities. So fast a quench leaves more disorder than a real glass has, and the composition may really crystallise or unmix.", "cell": "Number 3 of 6. One cell's values scatter about the glass's.", "atoms_in_the_cell": {"S": 28, "Se": 39, "Si": 18, "Te": 15}, "structure": {"method": "A learned potential's quench, last relaxed in r²SCAN+rVV10 by our DFT code.", "cubic_cell_side_angstrom": 14.443, "positions_angstrom": {"S": [[0.88, 8.26, 1.36], [13.21, 11.79, 14.15], [8.84, 0.73, 5.73], [1.45, 10.51, 9.35], [4.18, 5.26, 8.12], [6.44, 3.12, 4.4], [6.47, 14.11, 3.24], [2.79, 9.15, 4.11], [1.42, 6.35, 6.83], [9.08, 5.64, 3.72], [5.18, 6.41, 11.46], [4.8, 11.96, 8.86], [10.22, 9.13, 4.3], [9.93, 1.08, 13.17], [11.96, 4.13, 7.36], [3.81, 9.51, 11.34], [14.09, 3.83, 10.94], [12.14, 3.5, 3.79], [7.02, 8.93, 10.13], [8.91, 8.14, 1.03], [7.78, 12.07, 5.69], [4.42, 11.95, 4.97], [9.85, 13.55, 1.41], [1.73, 6.98, 10.12], [11.48, 8.0, 13.25], [8.56, 2.41, 2.15], [5.52, 0.29, 6.62], [6.49, 3.18, 11.62]], "Se": [[7.09, 5.34, 11.74], [2.17, 12.03, 12.95], [9.89, 4.89, 14.19], [13.33, 12.17, 10.79], [2.07, 11.77, 2.07], [7.78, 9.38, 8.14], [2.05, 6.43, 1.74], [0.97, 3.04, 12.51], [9.81, 6.63, 10.08], [6.87, 13.6, 13.62], [3.18, 0.8, 3.87], [4.1, 8.81, 7.74], [9.79, 12.94, 8.48], [13.73, 9.14, 6.5], [3.51, 4.68, 4.43], [9.29, 11.47, 2.02], [0.87, 12.25, 5.49], [12.16, 6.64, 2.06], [6.67, 11.18, 13.44], [12.97, 10.38, 2.8], [5.15, 2.08, 1.03], [0.14, 1.4, 1.86], [8.02, 7.27, 7.1], [6.02, 10.3, 1.08], [12.14, 4.23, 14.0], [13.23, 7.29, 5.1], [0.23, 8.99, 12.45], [9.84, 2.33, 9.82], [6.7, 8.53, 3.69], [4.12, 8.98, 0.52], [11.44, 12.62, 5.1], [1.96, 2.66, 7.2], [3.26, 3.42, 12.09], [2.11, 13.49, 7.09], [2.57, 0.42, 10.46], [0.9, 3.57, 1.36], [6.48, 5.45, 1.57], [9.98, 12.03, 12.43], [12.16, 0.62, 13.11]], "Si": [[1.79, 9.0, 10.84], [3.59, 10.31, 9.39], [10.91, 11.0, 3.56], [12.11, 12.8, 12.61], [7.89, 6.99, 2.5], [2.54, 11.28, 4.25], [0.07, 11.28, 12.54], [3.82, 13.9, 5.61], [2.77, 4.72, 6.61], [9.51, 13.19, 6.22], [2.49, 9.53, 2.02], [12.08, 8.39, 3.5], [2.85, 6.98, 8.3], [6.6, 1.73, 2.77], [9.17, 13.63, 13.82], [7.7, 4.21, 3.01], [7.08, 14.07, 5.3], [10.6, 6.99, 0.38]], "Te": [[12.16, 7.32, 9.48], [6.03, 6.95, 5.56], [12.32, 2.23, 5.92], [11.63, 9.5, 7.8], [13.07, 5.77, 12.15], [3.81, 5.64, 13.27], [11.33, 0.45, 9.06], [4.74, 13.61, 10.65], [9.63, 3.94, 7.85], [7.19, 2.49, 13.82], [1.01, 1.77, 4.98], [9.0, 8.51, 11.62], [1.03, 4.79, 3.67], [12.05, 1.77, 2.17], [1.48, 0.03, 12.83]]}}, "density": {"method": "The volume that VASP's r²SCAN+rVV10 gave after the learned potential's quench.", "known_error": "It was about 4% under the measured density in 32 chalcogenide glasses and films.", "g_per_cm3": 3.53}, "thermal_conductivity": {"method": "Calculated by the harmonic theory of Allen and Feldman, in r²SCAN+rVV10 without spin, by our plane-wave PAW DFT code. That relaxed the cell's atoms again at its volume, to 0.003 eV/Å, and found its force constants by perturbation theory, at 300 eV and Γ. They were interpolated to 4×4×4 wavevectors, with the long-ranged forces of the Born charges. A mode's diffusivity sums its couplings to the others by the heat flux, and we gave that sum's delta function a Gaussian's standard deviation of 0.51 meV, which is four spacings of the lower half of the modes. The modes have Bose–Einstein statistics, and the structure is frozen at every temperature. Anharmonicity, the long free paths of sound waves, any electrons' heat and a film's interfaces are left out.", "known_error": "It usually reads low, and it failed its check on changes. For about 35 chalcogenide glasses and films at room temperature, it gave a median of about 0.75 of the measured value, and 0.6 to 1.15 for eight in ten. Most bulk selenides read about 0.7, as did Ge₂Sb₂Te₅, the best-measured film, while one laboratory's films and two Te-rich glasses mostly read high. It followed the changes among bulk Ge–Ga–Se glasses, but among like tellurides it did worse than assuming none. Other temperatures are unchecked, and many such glasses soften or crystallise below 600 K.", "at_300_k_w_per_m_k": 0.125, "along_x_y_and_z_at_300_k_w_per_m_k": [0.12, 0.142, 0.112], "by_temperature_w_per_m_k": {"100 K": 0.111, "150 K": 0.118, "200 K": 0.121, "250 K": 0.124, "300 K": 0.125, "400 K": 0.126, "500 K": 0.127, "600 K": 0.128}}, "dielectric_response": {"method": "Perturbation theory in r²SCAN+rVV10 by our DFT code, on one shifted k-point, with the ions' part from the harmonic modes at Γ. One soft mode can dominate that part in a cell.", "known_error": "These weren't checked against measurements, and defect levels in a quenched cell's gap can inflate them. In 99 chalcogenide cells the electronic constant was a median 6% above that of a method in VASP, and the static one 9%.", "electronic_dielectric_constant": 6.33, "static_dielectric_constant": 8.75, "mean_born_charges_e": {"S": -1.22, "Se": -0.56, "Si": 2.43, "Te": 0.82}}, "run_times": ["r²SCAN+rVV10 relaxation, perturbation theory with a field and Allen–Feldman sums in our DFT code (100 atoms): 906 s on 16 vCPUs (AMD EPYC)."]}